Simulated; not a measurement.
{"film": "amorphous In–Ga–Zn oxide (In:Ga:Zn = 4:2:3)", "defect": "one added H", "method": "Plane-wave PAW DFT in VASP 6.6.1, with the potentials In_d, Ga_d_GW, Zn, O and H, at 450 eV, in a periodic amorphous cell of about 72 metal atoms, made self-consistent at the one k-point (¼, ¼, ¼). Each run begins with a rough one in PBEsol, which in a charged cell gives a BRMIX warning, as it starts from neutral atoms. Every run is a single point at a structure that r²SCAN relaxed in our DFT code, in a cell that a learned potential had quenched. A defect's structure is a minimum from a search about one site. It needn't be the lowest there, nor its charge the stable one. The cell has one defect for about 100 O, and a uniform background cancels any charge. Its O are matched to the perfect film's by the least movement, which also names any vacant site, and a distance from the defect is from the nearest of that site and its H. r²SCAN and LAK are meta-GGAs, and HSE06 is a screened hybrid. A quadrupole coupling, as NMR sees it, is C_Q = eQV_zz/h, where V_zz is the largest principal value in size of the electric field gradient at the nucleus, with the atoms at rest and no spin. η is that tensor's asymmetry, from 0 to 1, and near 1 the sign of C_Q means little. Q is 2.85783 for ²H, −25.58 for ¹⁷O, 772 for ¹¹⁵In, 107 for ⁷¹Ga and 122 for ⁶⁷Zn, in mb (Pyykkö, Mol. Phys. 116, 1328, 2018), the last good to 8%. The cores are frozen, so their polarisation is left out. The atoms described are any H, any hydroxyl's O, the nearest metal to any H on metal and, where electrons are trapped, the nearby metal or pair of metals whose spheres gain most s electrons in r²SCAN. Beside an H, those must also match the metals that hold the electrons in our DFT code. If that leaves no O or no metal, the most changed one is added, which is that within 4 Å whose 1s level the defect moves most, up or down. In, Ga and Zn count as bonded to O within 2.65, 2.35 and 2.5 Å, and to H within 2.45, 2.2 and 2.25, and H to O within 1.3.", "film's_making": "The film is modelled by 6 cubic, periodic and stoichiometric cells of 168 atoms, with no surface and no hydrogen of their own. A learned potential cooled each from a melt, at 10 K/ps from 1,900 to 700 K, at no pressure. 2 more of this film's cells were dropped for beginning to crystallise. r²SCAN relaxed the cells to zero pressure, though a cube keeps a shear stress of about 1 GPa, and aged them: it put a vacancy (neutral, and +2) or a proton at each O, or a hydride beside each metal atom, relaxed, undid that and relaxed again, and kept any form that was over 0.04 eV lower with no O–O or metal–metal bond. A wider search can still find lower ones. A sputtered or ALD film isn't made so, and its structure may differ.", "known_errors": "Against PySCF's r²SCAN with all electrons in 11 small molecules, the gradients at In, Ga and Zn were on average 10 to 12% too small with the usual potentials, and 2 to 4% with semicore ones, which free the next s and p shells. With either they were about 4% too small at O, and 3% too large at H. In four cells of amorphous InGaZnO₄, semicore potentials raised In's by 10%, Ga's by 9% and Zn's by 4%. No value here is corrected for that. In five defects' cells with the usual potentials, a cutoff of 600 eV or four k-points moved an element's in r²SCAN by under 1% on average. No larger cell was tried, and no second code has repeated a film.", "lab_check": "Against seven measured couplings of Zn, Ga and O in crystalline oxides and hydroxides, r²SCAN's median miss was 20%, which misses our bar of 15%, LAK's 20% and HSE06's 18%. r²SCAN's were 20 to 26% too small at three Ga, 43% at the one Zn, and up to 17% too large at three O. With semicore potentials, which we tried afterwards, its median miss was 18%. We found none at In or H, or in a film.", "series": "Quadrupole couplings: added H atoms in amorphous In–Ga–Zn oxide (In:Ga:Zn = 4:2:3)", "cell": {"name": "cell 1, site 120", "atoms_with_no_defect": "In32 Ga16 Zn24 O96", "side_Å": 12.83, "film's_density_g/cm³": 6.04}, "charge": "−1", "hydrogen_is": "H on metal", "atoms_within_4_Å_of_the_defect_or_described_below,_by_their_numbers_in_this_cell,_xyz_in_Å": "H 168: 0.00 0.00 0.00; In 14: 1.08 0.58 -1.33; Zn 64: -2.07 0.68 0.73; O 79: -1.60 -0.83 1.79; O 119: 1.64 -1.50 -1.63; O 109: 2.47 1.16 0.42; O 118: -1.99 1.74 -0.84; In 26: -0.42 -2.02 -1.86; O 82: -2.23 -1.25 -1.12; O 154: -0.42 -0.09 -2.92; Zn 53: 1.97 0.30 2.22; Zn 57: -0.95 -2.56 1.36; O 94: 0.85 2.70 -1.52; O 120: -0.12 -3.34 -0.17; Zn 56: -0.82 3.26 -0.60; O 114: -1.68 1.88 2.33; O 145: 2.40 -1.66 1.94; In 16: -2.51 0.46 -2.50; In 0: 2.69 -2.46 0.02; O 156: 0.63 0.82 3.57; Zn 48: -1.32 0.18 3.51; O 110: 0.25 3.74 1.02; In 1: 2.17 3.34 0.14", "about_this_form": ["This form came from a search for H on metal, which usually isn't the lowest at this charge: in r²SCAN a hydroxyl beside a metal–metal bond is often lower."], "nuclei": [{"nucleus": "²H of atom 168", "is": "an H on metal", "neighbours_(and_how_many_O_each_metal_has)": "In at 1.80 Å (5 O); nearest O at 2.54 and 2.76 Å", "C_Q_MHz": {"r²SCAN": 0.046, "LAK": 0.048, "HSE06": 0.046}, "η": {"r²SCAN": 0.05, "LAK": 0.05, "HSE06": 0.06}}, {"nucleus": "¹⁷O of atom 120", "is": "the most changed O within 4 Å", "neighbours_(and_how_many_O_each_metal_has)": "Ga at 1.84 Å (4 O), Zn at 1.91 Å (4 O), In at 2.16 Å (5 O)", "from_the_defect_Å": 3.35, "in_the_perfect_film": "Ga at 1.80 Å (4 O), Zn at 1.89 Å (4 O), In at 2.14 Å (5 O)", "moved_from_there_Å": 0.22, "in_the_perfect_film_in_r²SCAN": {"C_Q_MHz": -3.4, "η": 0.71}, "C_Q_MHz": {"r²SCAN": -3.28, "LAK": -3.17, "HSE06": -3.4}, "η": {"r²SCAN": 0.52, "LAK": 0.46, "HSE06": 0.55}}, {"nucleus": "¹¹⁵In of atom 14", "is": "the nearest metal to an H on metal", "neighbours": "O at 2.15, 2.17, 2.27, 2.28 and 2.31 Å; H at 1.80 Å; nearest metal In at 3.04 Å", "from_the_defect_Å": 1.8, "in_the_perfect_film": "O at 2.03, 2.12, 2.20, 2.25, 2.33 and 2.37 Å; nearest metal Ga at 3.03 Å", "moved_from_there_Å": 0.3, "in_the_perfect_film_in_r²SCAN": {"C_Q_MHz": -308, "η": 0.43}, "C_Q_MHz": {"r²SCAN": 230, "LAK": 230, "HSE06": 242}, "η": {"r²SCAN": 0.9, "LAK": 0.91, "HSE06": 0.91}}], "other_atoms_within_4_Å": {"columns": "the atom (and its neighbours), its distance from the defect in Å, C_Q in MHz in the perfect film in r²SCAN, the same here in r²SCAN, LAK and HSE06, and η here in r²SCAN", "rows": ["Zn 64 (4 O) 2.30 22.8 -32.4 -32.8 -33.8 0.65", "O 79 (Zn4) 2.54 -2.55 -2.74 -2.63 -2.75 0.78", "O 119 (In4, was In3) 2.76 4.37 1.07 1.05 -1.19 0.99", "O 109 (In2Zn2) 2.76 2.01 2.64 2.56 2.63 0.29", "O 118 (In2Zn2) 2.77 -1.25 1.72 1.63 -1.77 0.98", "In 26 (5 O) 2.78 -218 119 119 124 0.59", "O 82 (In2Ga) 2.79 4.57 4.52 4.27 4.72 0.41", "O 154 (In3Zn) 2.95 -2.53 -2.40 -2.25 -2.49 0.49", "Zn 53 (4 O) 2.98 -12.0 -13.5 -13.7 -14.1 0.53", "Zn 57 (4 O) 3.05 30.0 29.6 30.2 30.1 0.66", "O 94 (In2GaZn) 3.22 2.04 1.82 1.77 1.82 0.82", "Zn 56 (4 O) 3.42 25.8 27.9 28.4 28.2 0.27", "O 114 (In2Zn2) 3.43 2.29 2.15 1.99 2.31 0.62", "O 145 (In3Zn) 3.50 2.70 -2.90 -2.74 -3.07 0.92", "In 16 (6 O) 3.57 -119 -95 -93 -101 0.78", "In 0 (5 O) 3.64 270 308 305 325 0.71", "O 156 (InZn3) 3.72 -3.45 -3.53 -3.40 -3.53 0.34", "Zn 48 (5 O) 3.75 -11.3 -9.8 -10.0 -9.9 0.41", "O 110 (In3Zn) 3.88 -2.05 -1.94 -1.83 -2.08 0.64", "In 1 (6 O) 3.99 -134 -128 -126 -135 0.69"]}, "run_times": ["r²SCAN ground state, with core levels and field gradients, in VASP, 2 runs (168 to 169 atoms): 425 to 600 s each on 16 vCPUs (AMD EPYC, Intel Xeon).", "LAK ground state, with core levels and field gradients, in VASP (169 atoms): 1,196 s on 16 vCPUs (Intel Xeon).", "HSE06 ground state, with core levels and field gradients, in VASP (169 atoms): 3,777 s on 16 vCPUs (AMD EPYC)."]}